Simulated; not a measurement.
{"formula": "ScTaRuRh", "space_group": "F-43m", "property": "orbital make-up of the electronic states", "method": {"name": "r²SCAN, with Löwdin's projections of the states", "program": "our DFT code", "known_error": "In our tests on 61 crystals, our DFT code and VASP agreed within 0.05 eV on a centre and 1 point on a share nine times in ten, but another choice of orbitals often changes a share by 10 to 60% of itself, and typically moves a centre by 0.1 eV, or by 0.3 for an early metal's d and 0.7 for a metal's p."}, "notes": ["Our DFT code projects the states on free atoms' orbitals, made orthogonal by Löwdin's method, and our own script averages over energy, so counts and shares are approximate.", "A shell's centre is the mean energy of the middle 80% of its filled states, over all its element's atoms, and its marks are the means around their 10% and 90% points. Its count includes its share of the bonds, so a formally empty shell has one too.", "Energies are from the Fermi level, and states are counted down to −12 eV, or −17 for Sc 3d and Ta 5d. A shell may have gaps between its marks, so its centre is a mean and needn't be a level. Weight in a distant band can pull a mark far out, and the centre too.", "Densities of states are of both spins, and are converged to about 5%, except beside narrow peaks and in dips. Those at the Fermi level are averaged over about 0.1 eV, so beside a steep edge they take in its tail.", "The rest of the states lies in shells that aren't named, such as most elements' outer s, or in no orbital, as between the atoms. Most metals' empty p shells aren't projected on, so their neighbours' counts and shares take in part of that weight.", "The d shell of Sc is wide enough to take in part of the neighbours' states, so its weight in the filled states and at the Fermi level can be too high.", "These states are calculated without spin–orbit coupling, which would split Ta 5d."], "structure": {"cell": {"a": 6.35}, "sites": [["Sc", "4a", 0, 0, 0], ["Ta", "4b", 0.5, 0.5, 0.5], ["Ru", "4c", 0.25, 0.25, 0.25], ["Rh", "4d", 0.75, 0.75, 0.75]], "relaxed_in": "r²SCAN", "starting_structure": "a calculated one from the Alexandria database"}, "values": {"filled_shells": {"Sc 3d": {"electrons_per_atom": 1.8, "centre_eV": -3.19, "lower_mark_eV": -5.2, "upper_mark_eV": -1.0}, "Ta 5d": {"electrons_per_atom": 3.8, "centre_eV": -3.42, "lower_mark_eV": -5.0, "upper_mark_eV": -0.9}, "Ru 4d": {"electrons_per_atom": 7.4, "centre_eV": -3.16, "lower_mark_eV": -4.9, "upper_mark_eV": -1.8}, "Rh 4d": {"electrons_per_atom": 8.3, "centre_eV": -3.69, "lower_mark_eV": -5.0, "upper_mark_eV": -1.8}}, "states_at_the_fermi_level_per_eV_per_atom": 0.77, "mean_states_per_eV_per_atom_in_ranges_from_the_fermi_level": {"−1.5 to 0 eV": 0.34, "−0.3 to 0 eV": 0.64, "0 to 0.3 eV": 0.93, "0 to 1.5 eV": 1.19}, "shares_at_the_fermi_level_percent": {"Rh 4d": 30, "Ta 5d": 29, "Ru 4d": 19, "Sc 3d": 13, "the rest": 9}, "states_at_the_fermi_level_per_eV_per_atom_of_its_element": {"Sc 3d": 0.4, "Ta 5d": 0.9, "Ru 4d": 0.57, "Rh 4d": 0.91}}, "ground_state": {"method": "r²SCAN", "program": "our DFT code", "energy_above_hull_meV_per_atom": 103, "magnetic_order": "none"}, "notes_on_the_results": {"notes": ["Within 1.5 eV of the Fermi level the density of states, per eV and atom and averaged over about 0.1 eV, is highest (1.75) at the upper end of that range. Within 1.5 eV of the Fermi level it is lowest (0.15) at −0.60 eV."]}, "run_times": {"this_property": ["Our DFT code, r²SCAN single point with density of states (4 atoms, 10×10×10 k-mesh, 18×18×18 k-mesh for the density of states): 16 s on 4 vCPUs (Intel Xeon)."]}}